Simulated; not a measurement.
{"formula": "Sc2SeS2", "space_group": "Immm", "property": "elastic stiffness", "method": {"name": "r²SCAN, from the stresses under strains of about 1% with the atoms relaxed, at 0 K", "program": "dft", "known_error": "In our tests of r²SCAN on semiconductors and insulators without moments, the bulk modulus was typically 6% from the measured one (167 crystals), and the shear modulus 4%, mostly too high (57)."}, "notes": ["The constants are the independent ones, in Voigt's notation, with x along a and y in the plane of a and b.", "The first three moduli are a polycrystal's, as Hill's means of Reuss's and Voigt's bounds, and they give the sound speeds and the Debye temperature. The hydrostatic bulk modulus is a single crystal's, in the limit of zero pressure. The minimum conductivity is Cahill's estimate of what vibrations alone would carry in the same solid fully disordered, at high temperature, and isn't the crystal's.", "An elastically stable crystal can still have unstable vibrations.", "The remaining notes are on the crystal's structure and ground state.", "The gap in r²SCAN is typically 20 to 30% too narrow, by our tests."], "structure": {"cell": {"a": 3.765, "b": 5.112, "c": 11.86}, "sites": [["Sc", "4i", 0, 0, 0.1631], ["Se", "2b", 0, 0.5, 0.5], ["S", "4j", 0.5, 0, 0.3098]], "relaxed_in": "r²SCAN", "starting_structure": "a calculated one, made by putting other elements into a structure from the Materials Project or the Crystallography Open Database and relaxing it with the learned potential PET-OMat"}, "values": {"bulk_modulus_GPa": 60.7, "shear_modulus_GPa": 37.9, "young_modulus_GPa": 94.1, "poisson_ratio": 0.24, "elastically_stable": true, "elastic_constants_GPa": {"C11": 134, "C12": 31.2, "C13": 29.5, "C22": 167, "C23": 33.0, "C33": 81.0, "C44": 21.2, "C55": 46.1, "C66": 38.7}, "density_g_per_cm3": 3.39, "hydrostatic_bulk_modulus_GPa": 58.0, "bulk_modulus_bounds_GPa": [58.0, 63.3], "shear_modulus_bounds_GPa": [35.3, 40.5], "universal_anisotropy_index": 0.82, "bulk_over_shear_modulus": 1.6, "young_moduli_along_x_y_z_GPa": [121, 151, 70.2], "linear_compressibilities_along_x_y_z_per_TPa": [4.64, 3.27, 9.32], "longitudinal_sound_speed_km_per_s": 5.73, "transverse_sound_speed_km_per_s": 3.34, "mean_sound_speed_km_per_s": 3.71, "debye_temperature_K": 389, "minimum_lattice_thermal_conductivity_W_per_m_K": 0.86}, "ground_state": {"method": "r²SCAN", "program": "dft", "energy_above_hull_meV_per_atom": 13, "magnetic_order": "none"}, "run_times": {"this_property": ["r²SCAN relaxation in a fixed cell for the elastic constants, 7 runs (5 atoms, 200 k-points): from 7 s (2 steps) to 42 s (4 steps) on 4 vCPUs, summing to 2.5 min."]}}